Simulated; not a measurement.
{"material": "amorphous Al₇₂Si₁₈Y₁₀ oxide", "family": "silicate glasses and oxynitrides", "design": {"base": "Al", "second": "Si", "second_percent": 18, "third": "Y", "third_percent": 10, "fourth": null, "fourth_percent": 0, "nitrogen": 0}, "nominal_atomic_percent": {"Al": 27.8, "O": 61.39, "Si": 6.95, "Y": 3.86}, "method": "One cell of this glass, which learned potentials quenched from the melt and DFT then relaxed. One cell's values scatter about the glass's. Springs kept the hot anions from pairing. So fast a quench leaves more disorder than a real glass has, and the composition may really crystallise or unmix. VASP then calculated the cells in r²SCAN+rVV10 at one k-point, without spin. A cell counts as relaxed if no force is over 0.15 eV/Å. A learned potential proposes how the ions follow a strain or a field, and directions in which it slides are pinned. That can leave one cell's modulus a fifth too high. The moduli are Voigt's averages, an upper bound. Neighbours are counted within 1.32 times the cation's usual distance to its three nearest anions, and their means are over the cations. The mean bond length averages each kind of bond's median. The formation energy is from the elements' crystals and molecules, whose runs had their own cutoff and k-meshes, with no correction. The electrons' responses are plain r²SCAN's. The spectrum is of independent electrons on a finer mesh, with the empty bands raised by HSE06's shift. Tauc's line is fitted where α is 30,000 to 200,000 per cm, and no gap is given where it ends well below the cells' lowest transitions. The index is at 633 nm, from ε∞ in a finite field, with that spectrum's dispersion.", "check_against_measurements": {"summary": "Against measurements on dense films and bulk glasses of oxides and oxynitrides, this method's mean error, and its root-mean-square error in a change, were: density 1% low and 5% (45 cases); Young's modulus 18% low and 21% (29 cases); index 1% high and 3% (34 cases); dielectric constant κ 3% low and 37% (76 cases); Tauc gap 13% low and 23% (31 cases, and 1 with no value). Over amorphous materials of all sorts, they were 1% high and 2% for 50 bond lengths, and 1% high and 13% for 53 coordination numbers. No formation energy or thermal conductivity was compared.", "properties": {"density": {"bar": "met", "least_change_taken_as_resolved": "12%"}, "Young's modulus": {"bar": "missed, with an error in a change of 21% (23% among films), against a bar of 11% and 64% for predicting no change", "least_change_taken_as_resolved": "26%"}, "refractive index": {"bar": "missed, with an error in a change of 4.1% among films, against a bar of 3.5% and 19% for predicting no change", "least_change_taken_as_resolved": "7%"}, "dielectric constant κ": {"bar": "missed, with an error in a change of 37% (45% among films), against a bar of 15% and 90% for predicting no change", "least_change_taken_as_resolved": "45%"}, "Tauc gap": {"bar": "missed, with an error in a change of 23%, against a bar of 9% and 39% for predicting no change", "least_change_taken_as_resolved": "26%"}, "mean bond length": {"bar": "missed, with an error in a change of 2.7% among films, against a bar of 2% and 22% for predicting no change", "least_change_taken_as_resolved": "4%"}, "mean coordination number": {"bar": "missed, with an error in a change of 13% (15% among films), against a bar of 10% and 69% for predicting no change", "least_change_taken_as_resolved": "17%"}}}, "atoms_in_the_cell": {"Al": 28, "O": 62, "Si": 7, "Y": 4}, "density_g_per_cm3": 3.328, "youngs_modulus_gpa": 139.495, "mean_coordination": 4.692, "mean_bond_length_angstrom": 1.842, "formation_energy_ev_per_atom": -3.246, "static_dielectric_constant": 9.053, "refractive_index": 1.685, "tauc_gap_ev": 6.294, "bulk_modulus_gpa": 112.06, "shear_modulus_gpa": 53.962, "electronic_dielectric_constant": 2.796, "hse06_gap_between_levels_at_gamma_ev": 5.917, "failures": [], "structure_from_the_learned_potential": {"cubic_cell_side_angstrom": 10.488, "positions_angstrom": {"Al": [[2.07, 8.858, 2.166], [6.439, 5.172, 8.49], [4.332, 5.721, 0.366], [5.264, 1.915, 4.291], [7.57, 2.648, 2.312], [6.732, 10.035, 3.091], [9.87, 9.515, 3.573], [0.588, 0.073, 10.312], [2.007, 2.036, 8.341], [9.375, 5.608, 8.253], [3.247, 8.17, 4.494], [10.255, 8.001, 6.425], [5.522, 4.595, 2.995], [5.517, 6.788, 5.422], [5.32, 2.253, 7.71], [7.602, 7.889, 7.139], [9.714, 0.223, 7.464], [6.127, 1.326, 0.461], [0.951, 5.067, 10.252], [0.612, 6.702, 3.936], [1.719, 0.243, 4.805], [2.408, 9.423, 7.389], [0.388, 1.829, 2.355], [9.961, 4.046, 3.817], [5.356, 9.746, 5.851], [2.037, 6.932, 8.576], [6.852, 8.323, 0.141], [3.301, 4.317, 8.994]], "O": [[2.843, 1.603, 4.934], [5.352, 2.406, 5.955], [6.752, 0.998, 2.119], [0.24, 6.585, 0.774], [10.383, 9.001, 9.909], [8.243, 9.762, 3.761], [9.3, 3.964, 5.427], [5.885, 5.325, 4.536], [6.389, 8.3, 5.856], [2.516, 9.626, 3.72], [9.302, 1.626, 6.491], [5.504, 7.185, 0.357], [6.596, 3.533, 7.879], [6.352, 8.63, 2.042], [6.275, 10.009, 10.372], [3.62, 9.303, 6.0], [4.456, 3.04, 2.988], [8.29, 0.508, 8.709], [9.039, 6.736, 6.943], [4.656, 5.949, 2.164], [0.449, 6.049, 8.828], [3.711, 8.45, 1.538], [0.351, 0.547, 3.664], [8.449, 7.767, 0.715], [3.68, 6.751, 5.624], [1.035, 10.319, 6.397], [0.357, 1.069, 8.764], [4.868, 7.84, 3.824], [1.012, 3.263, 4.028], [9.55, 3.854, 7.923], [2.758, 0.392, 8.454], [0.113, 8.76, 2.081], [5.521, 0.141, 4.314], [7.409, 2.579, 0.465], [2.73, 5.502, 7.633], [1.143, 5.867, 5.424], [1.695, 3.528, 9.373], [9.89, 5.654, 3.2], [7.02, 4.458, 2.105], [7.055, 8.603, 8.708], [5.97, 0.05, 7.26], [2.105, 7.299, 3.279], [10.381, 8.169, 4.662], [6.451, 6.133, 6.977], [1.174, 2.851, 6.608], [4.905, 5.147, 9.265], [4.366, 1.37, 0.905], [2.625, 5.894, 10.12], [5.813, 1.341, 9.159], [10.185, 1.158, 0.856], [1.321, 7.935, 7.214], [6.804, 2.77, 3.943], [9.032, 9.176, 6.909], [3.673, 2.82, 8.086], [10.039, 4.151, 0.317], [3.111, 8.347, 8.772], [3.133, 4.2, 5.383], [2.037, 2.294, 1.857], [1.967, 10.037, 0.769], [3.838, 3.933, 0.634], [7.952, 5.604, 9.331], [9.336, 2.845, 2.707]], "Si": [[2.104, 2.993, 5.173], [3.566, 2.64, 1.571], [9.978, 3.046, 6.592], [6.771, 10.38, 8.705], [5.009, 7.641, 2.134], [10.064, 8.045, 0.665], [2.616, 5.601, 6.026]], "Y": [[8.63, 5.507, 1.135], [7.012, 3.935, 5.774], [3.822, 9.862, 10.169], [9.165, 2.432, 9.771]]}}, "structure_relaxed_by_dft": {"cubic_cell_side_angstrom": 10.469, "positions_angstrom": {"Al": [[2.072, 8.839, 2.148], [6.426, 5.167, 8.479], [4.325, 5.701, 0.372], [5.221, 1.91, 4.293], [7.549, 2.646, 2.312], [6.714, 10.018, 3.095], [9.852, 9.499, 3.572], [0.588, 0.078, 10.283], [2.002, 2.039, 8.328], [9.36, 5.599, 8.237], [3.243, 8.155, 4.477], [10.233, 7.982, 6.412], [5.5, 4.58, 3.005], [5.509, 6.777, 5.418], [5.306, 2.249, 7.705], [7.583, 7.866, 7.127], [9.699, 0.226, 7.434], [6.118, 1.324, 0.465], [0.945, 5.062, 10.247], [0.611, 6.689, 3.921], [1.725, 0.236, 4.793], [2.402, 9.406, 7.377], [0.376, 1.821, 2.35], [9.948, 4.043, 3.8], [5.34, 9.734, 5.844], [2.034, 6.917, 8.565], [6.852, 8.307, 0.142], [3.29, 4.307, 8.993]], "O": [[2.854, 1.598, 4.916], [5.331, 2.395, 5.955], [6.751, 0.991, 2.114], [0.263, 6.575, 0.777], [10.379, 8.981, 9.876], [8.223, 9.727, 3.767], [9.287, 3.967, 5.406], [5.882, 5.317, 4.538], [6.372, 8.293, 5.85], [2.526, 9.616, 3.695], [9.279, 1.628, 6.464], [5.526, 7.14, 0.378], [6.584, 3.527, 7.87], [6.339, 8.625, 2.034], [6.281, 9.992, 10.355], [3.607, 9.295, 5.984], [4.424, 3.032, 2.984], [8.286, 0.511, 8.687], [9.024, 6.721, 6.924], [4.63, 5.924, 2.168], [0.447, 6.039, 8.818], [3.705, 8.418, 1.514], [0.352, 0.545, 3.657], [8.445, 7.756, 0.715], [3.676, 6.75, 5.62], [1.03, 10.305, 6.382], [0.358, 1.074, 8.738], [4.866, 7.82, 3.814], [1.016, 3.255, 4.004], [9.537, 3.851, 7.906], [2.751, 0.393, 8.437], [0.116, 8.756, 2.077], [5.5, 0.143, 4.306], [7.391, 2.588, 0.467], [2.722, 5.486, 7.622], [1.136, 5.859, 5.412], [1.681, 3.521, 9.365], [9.867, 5.65, 3.184], [6.995, 4.451, 2.108], [7.045, 8.581, 8.697], [5.948, 0.05, 7.256], [2.107, 7.285, 3.269], [10.37, 8.154, 4.652], [6.442, 6.133, 6.972], [1.178, 2.851, 6.588], [4.894, 5.14, 9.248], [4.357, 1.36, 0.913], [2.623, 5.882, 10.106], [5.804, 1.344, 9.151], [10.151, 1.142, 0.855], [1.314, 7.923, 7.207], [6.763, 2.767, 3.933], [9.011, 9.158, 6.893], [3.663, 2.818, 8.079], [10.015, 4.147, 0.331], [3.116, 8.327, 8.751], [3.138, 4.199, 5.364], [2.015, 2.285, 1.837], [1.968, 10.019, 0.757], [3.829, 3.915, 0.618], [7.94, 5.597, 9.314], [9.313, 2.834, 2.705]], "Si": [[2.108, 2.991, 5.154], [3.547, 2.629, 1.564], [9.963, 3.047, 6.571], [6.764, 10.365, 8.692], [5.007, 7.618, 2.125], [10.06, 8.031, 0.661], [2.61, 5.595, 6.017]], "Y": [[8.601, 5.498, 1.139], [7.007, 3.91, 5.77], [3.823, 9.847, 10.141], [9.145, 2.433, 9.75]]}}, "run_times": ["melt and quench on the learned potential PET-MAD-S 1.6 (with VASP's single points, to correct its pressure), 6 runs (101 atoms): 6,396 to 10,352 s each on 4 vCPUs (AMD EPYC).", "r²SCAN+rVV10 relaxation in VASP, 6 runs (101 atoms): 193 to 562 s each on 16 vCPUs (AMD EPYC, Intel Xeon).", "r²SCAN response to a field in VASP, 4 runs (101 atoms): 478 to 968 s each on 16 vCPUs (AMD EPYC, Intel Xeon).", "r²SCAN+rVV10 force constants in VASP, 4 runs (101 atoms): 364 to 663 s each on 16 vCPUs (AMD EPYC).", "r²SCAN+rVV10 elastic constants in VASP, 6 runs (101 atoms): 318 to 957 s each on 16 vCPUs (AMD EPYC, Intel Xeon).", "HSE06 levels in VASP, 4 runs (101 atoms): 87 to 230 s each on 16 vCPUs (AMD EPYC, Intel Xeon).", "r²SCAN optical spectrum in VASP, 4 runs (101 atoms): 315 to 753 s each on 16 vCPUs (AMD EPYC)."]}